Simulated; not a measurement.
{"formula": "La3MgAl2", "space_group": "P-3m1", "property": "electric field gradients and quadrupole couplings", "method": {"name": "r²SCAN", "program": "dft", "known_error": "In our tests on 74 crystals, 83 quadrupole couplings of various elements lay typically 10% from the measured ones, and within 25% four times in five, though small ones can be far off."}, "notes": ["The gradients are for atoms at rest. Vzz is the tensor's principal value of largest size. A coupling is the size of eQVzz/h, for the isotope's tabulated quadrupole moment Q (Stone, IAEA, INDC(NDS)-0833, 2021). A site's number counts its element's sites in the structure's order.", "At La1, La2, La3 and Mg, a coarser mesh of k-points may change the gradient by up to a quarter, or by 0.04 × 10²¹ V/m² where it is small."], "caution": "Some of these results are doubtful; see the notes after them.", "structure": {"cell": {"a": 5.461, "c": 13.387}, "sites": [["La", "2c", 0, 0, 0.2421], ["La", "2d", "1/3", "2/3", 0.0753], ["La", "2d", "1/3", "2/3", 0.582], ["Mg", "2d", "1/3", "2/3", 0.3285], ["Al", "1a", 0, 0, 0], ["Al", "1b", 0, 0, 0.5], ["Al", "2d", "1/3", "2/3", 0.8249]], "relaxed_in": "r²SCAN", "starting_structure": "a calculated one from the Alexandria database"}, "values": {"sites": {"La1": {"Vzz_1e21_V_per_m2": -2.42, "asymmetry": 0.0, "isotope": "139La", "quadrupole_coupling_size_MHz": 12.1, "highest_NQR_line_MHz": 2.58}, "La2": {"Vzz_1e21_V_per_m2": 2.27, "asymmetry": 0.0, "isotope": "139La", "quadrupole_coupling_size_MHz": 11.3, "highest_NQR_line_MHz": 2.43}, "La3": {"Vzz_1e21_V_per_m2": -0.49, "asymmetry": 0.0, "isotope": "139La", "quadrupole_coupling_size_MHz": 2.42, "highest_NQR_line_MHz": 0.518}, "Mg": {"Vzz_1e21_V_per_m2": -0.05, "asymmetry": 0.0, "isotope": "25Mg", "quadrupole_coupling_size_MHz": 0.229, "highest_NQR_line_MHz": 0.069}, "Al1": {"Vzz_1e21_V_per_m2": -0.17, "asymmetry": 0.0, "Vzz_axis": "along c (towards a neighbouring La)", "isotope": "27Al", "quadrupole_coupling_size_MHz": 0.6, "highest_NQR_line_MHz": 0.18}, "Al2": {"Vzz_1e21_V_per_m2": 0.41, "asymmetry": 0.0, "Vzz_axis": "along c (towards a neighbouring La)", "isotope": "27Al", "quadrupole_coupling_size_MHz": 1.47, "highest_NQR_line_MHz": 0.441}, "Al3": {"Vzz_1e21_V_per_m2": 0.04}}}, "ground_state": {"method": "r²SCAN", "program": "dft", "energy_above_hull_meV_per_atom": 43, "magnetic_order": "none"}, "notes_on_the_results": {"notes": ["At Al1, a coarser mesh of k-points changes the gradient by 9%.", "At Al3, a coarser mesh of k-points changes the gradient by 16%.", "By Löwdin's projections, Al1's p orbital along the axis of Vzz holds 0.71 electrons, and the two across it 0.70 each on average; Al2's p orbital along the axis of Vzz holds 0.83 electrons, and the two across it 0.84 each on average; Al3's p orbital along the axis of Vzz holds 0.76 electrons, and the two across it 0.78 each on average. These counts move charge from anions to cations, so they compare only between sites with like neighbours, and to about 0.03 electron. In our tests an imbalance of under 0.2 electron followed the gradient poorly.", "At Al3 the asymmetry comes out as 0.00, with Vzz along c (towards a neighbouring La), and 27Al's coupling and highest NQR line as 0.135 and 0.041 MHz. Only Vzz is given as a value, and it shows only that the gradient is near zero, since in a metal so small a one may be mostly the k-mesh's noise."]}, "run_times": {"this_property": ["r²SCAN single point with electric field gradients (12 atoms, 576 k-points): 10 s on 16 vCPUs (AMD EPYC).", "r²SCAN single point with electric field gradients (12 atoms, 243 k-points): 17 s on 4 vCPUs (AMD EPYC).", "r²SCAN single point (12 atoms, 243 k-points): 28 s on 4 vCPUs (AMD EPYC).", "Together these used 5.7 vCPU-minutes."]}}